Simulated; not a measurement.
{"formula": "Ca5Ag2", "space_group": "C2/c", "property": "relaxed structure and formation energy", "method": {"name": "r²SCAN", "program": "dft", "known_error": "On alloys and other crystals with few anions or none in our tests, it missed measured formation enthalpies by 0.05 eV per atom and volumes by 1.5% on average. Its competing phases and elements may have used any of our builds. Put on one zero, their energies agreed within 0.13 meV per atom in nine of ten, but about one magnetic run in fifty ended in another state."}, "notes": ["A learned potential took the relaxation's first steps, and DFT finished it. No distortion of lower symmetry was looked for, except any that an order of spins or orbitals brings, so the crystal may be unstable against one.", "The hull is built from a list of measured and predicted phases of these elements, in the same method. Most of those were relaxed by a learned potential and then loosely by DFT, which in a few left the potential's cell as it was.", "In our tests the cohesive energies of 22 transition metals missed by 0.4 eV per atom on average, and a compound carries its elements' errors in proportion.", "The states at the Fermi level are averaged over about 0.1 eV.", "A label such as Ca1 counts that element's sites, in the structure's order.", "The formation energy is relative to fcc Ca and fcc Ag.", "Our list of phases has no other structure of this formula, so none was compared."], "values": {"formation_energy_eV_per_atom": -0.198, "energy_above_hull_meV_per_atom": 2, "cohesive_energy_eV_per_atom": 2.51, "band_gap_eV": 0.0, "states_at_fermi_level_per_eV_per_atom": 0.82, "unenhanced_sommerfeld_coefficient_mJ_per_K2_per_mol_of_atoms": 1.94, "density_g_per_cm3": 2.96, "volume_Å3_per_atom": 33.33, "magnetic_order": "none", "dimensions_of_bonding": 3, "is_polar": false, "nearest_neighbours_Å": {"Ca–Ag": 3.05}, "neighbours": {"Ca1": "4 Ag (2 at 3.11 and 2 at 3.15 Å) and 6 Ca (2 at 3.73, 2 at 3.81 and 2 at 3.85 Å)", "Ca2": "3 Ag (1 at 3.05, 1 at 3.08 and 1 at 3.70 Å, the nearest two 137° apart) and 6 Ca at 3.81 to 3.96 Å", "Ca3": "3 Ag (1 at 3.10, 1 at 3.15 and 1 at 3.33 Å) and 6 Ca at 3.73 to 3.96 Å", "Ag": "8 Ca at 3.05 to 3.70 Å"}, "lowest_mixture_of_other_formulas": [{"formula": "Ca3Ag", "space_group": "Pnma", "share_of_atoms": 0.714, "formation_energy_eV_per_atom": -0.178, "structure_is_by_analogy": true}, {"formula": "Ca5Ag3", "space_group": "I4/mcm", "share_of_atoms": 0.286, "formation_energy_eV_per_atom": -0.257, "structure_is_from": "the Materials Project"}], "energy_above_that_mixture_meV_per_atom": 2}, "structure": {"cell": {"a": 17.22, "b": 6.956, "c": 7.859, "beta": 97.5}, "sites": [["Ca", "4e", 0, 0.0811, 0.25], ["Ca", "8f", 0.0918, 0.3905, 0.9228], ["Ca", "8f", 0.2188, 0.0808, 0.3134], ["Ag", "8f", 0.1094, 0.2029, 0.5786]], "relaxed_in": "r²SCAN", "before_relaxation": {"source": "a calculated one from the Alexandria database", "space_group": "C2/c", "cell": {"a": 17.099, "b": 6.895, "c": 7.99, "beta": 97.71}, "sites": [["Ca", "4e", 0, 0.088, 0.25], ["Ca", "8f", 0.0917, 0.3862, 0.9234], ["Ca", "8f", 0.2197, 0.0835, 0.3135], ["Ag", "8f", 0.109, 0.2009, 0.5795]]}}, "notes_on_the_results": {"notes": ["The relaxed crystal is itself among the listed phases, one built by analogy.", "No lower state came from starting with parallel or opposed spins."]}, "run_times": {"relaxation_and_ground_state": ["The learned potential PET-MAD, first guess at the structure, which DFT may not use (14 atoms): 12 s on 4 vCPUs (Intel Xeon).", "r²SCAN single point, 2 runs (14 atoms): 17 s (72 k-points, light settings) and 56 s (30 k-points, spin-polarised) on 4 vCPUs (AMD EPYC).", "r²SCAN single point, 9 runs (14 atoms): from 15 s (192 k-points) to 39 s (72 k-points, spin-polarised, light settings) on 16 vCPUs (AMD EPYC), summing to 3.6 min.", "r²SCAN relaxation (14 atoms, 100 k-points, 4 steps): 19 s on 16 vCPUs (AMD EPYC).", "r²SCAN single point with band energies (14 atoms, 100 k-points, bands at 157 k-points): 23 s on 16 vCPUs (AMD EPYC).", "Together these used 75 vCPU-minutes."]}}